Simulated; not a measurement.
{"formula": "ZnFe2O4", "space_group": "Fd-3m", "property": "the band gap in the modified Becke–Johnson potential, a semilocal stand-in for a hybrid", "method": {"name": "the mBJ potential, starting from the crystal as relaxed in r²SCAN+U (U = 2.5 eV on Fe)", "program": "VASP 6.6.1", "run_in": "mBJ", "in_general": "Tran and Blaha's potential (2009) is made for gaps. It is self-consistent on the ground state's structure and magnetic order, without spin–orbit coupling. In our tests against measured gaps, it erred by 0.2 eV without bias for 29 common s–p semiconductors, where r²SCAN was 0.55 too low. mBJ averaged 0.7 too low for wide-gap insulators, 0.4 for empty d shells and 1.3 for copper(I). Open d shells can be far off. VASP gives the potential and its levels, and our own scripts find the band edges.", "caveats": ["The authors of mBJ fitted its two parameters to the measured band gaps of 23 solids, and this crystal may have been among them."]}, "values": {"band_gap_in_mBJ_in_eV": 2.05, "excess_of_the_least_direct_gap_over_the_band_gap_in_mBJ_in_eV": 0.01}, "structure": {"origin_choice": 2, "cell": {"a": 8.449}, "sites": [["Zn", "8a", 0.125, 0.125, 0.125], ["Fe", "16d", 0.5, 0.5, 0.5], ["O", "32e", 0.26, 0.26, 0.26]], "relaxed_in": "r²SCAN+U (U = 2.5 eV on Fe)", "starting_structure": "a measured one from the Crystallography Open Database"}, "notes_on_the_results": {"notes": ["Band gap in mBJ, by VASP, on the structure and in the magnetic order that r²SCAN+U gave: 2.05 eV, indirect. The least direct gap is 2.06 eV. That is in the zone of the magnetic cell, which is twice as large as the crystal's primitive cell and folds its bands.", "The potential's strength c, which follows from the cell's mean of |∇ρ|/ρ, is 1.42. Becke and Johnson's own potential has c = 1.", "Band gap in r²SCAN+U itself, by our DFT code in the ground state: 1.89 eV, indirect.", "Moments within atomic spheres in mBJ: Fe 4.06 μB (r²SCAN+U has 4.01), O 0.13 to 0.36 μB (r²SCAN+U has 0.10 to 0.28)."]}, "run_times": {"this_calculation": ["VASP, mBJ ground state and band-edge search, including its r²SCAN start (28 atoms, 36 k-points, spin-polarised): 47 min on 16 vCPUs (Intel Xeon)."]}}